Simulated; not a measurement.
{"formula": "TiVO4", "space_group": "Pm", "property": "band gap", "method": {"name": "HSE06, without phonons or spin–orbit coupling", "program": "dft", "known_error": "In our tests on seven magnetic oxides of Ti or V, HSE06's gap was 0.9 to 2.2 eV wider than the measured one."}, "notes": ["The least direct gap is taken within one spin.", "HSE06's band edges were sought on its k-mesh, at points where the ground state's bands lie at or near their edges, and where its own levels pointed to a narrower gap. So a place that symmetry doesn't fix is usually taken from those bands, and is only rough.", "HSE06 can hold up moments and open a false gap in a compound that is really a metal, as many with one d electron or a mixed valence are.", "Coordinates of k are in the reciprocal axes of the conventional cell.", "The remaining notes are on the crystal's structure and ground state.", "r²SCAN+U can choose the wrong magnetic order, or give one to a crystal that really has none.", "A U can give moments to a compound with one d electron that really has none, as it does the metal SrVO₃, and VO₂, whose ions really pair."], "caution": "The crystal's structure or ground state is in some doubt; see the notes after the results.", "values": {"band_gap_eV": 2.49, "gap_type": "indirect", "valence_top_at": "zone-boundary point k = (0.5, 0.5, 0)", "conduction_bottom_at": "near k = (0, 0.2, 0)", "least_direct_gap_eV": 2.81, "least_direct_gap_at": "near k = (0, 0.2, 0)", "sizes_of_the_largest_moments_within_atomic_spheres_μB": {"V": 0.75}}, "structure": {"cell": {"a": 3.694, "b": 3.829, "c": 19.156, "beta": 90.35}, "sites": [["Ti", "1a", 0, 0, 0], ["Ti", "1a", 0.0137, 0, 0.5], ["Ti", "1b", 0.484, 0.5, 0.25], ["Ti", "1b", 0.5078, 0.5, 0.75], ["V", "1a", 0.4507, 0, 0.8685], ["V", "1a", 0.5468, 0, 0.3685], ["V", "1b", 0.9428, 0.5, 0.1185], ["V", "1b", 0.9585, 0.5, 0.6185], ["O", "1a", 0.0041, 0, 0.3884], ["O", "1a", 0.0071, 0, 0.5994], ["O", "1a", 0.4975, 0, 0.7694], ["O", "1a", 0.4945, 0, 0.9737], ["O", "1a", 0.4953, 0, 0.2694], ["O", "1a", 0.5085, 0, 0.4737], ["O", "1a", 0.9944, 0, 0.8885], ["O", "1a", 0.9909, 0, 0.0994], ["O", "1b", 0.4866, 0.5, 0.1385], ["O", "1b", 0.4968, 0.5, 0.3494], ["O", "1b", 0.5022, 0.5, 0.6385], ["O", "1b", 0.4987, 0.5, 0.8494], ["O", "1b", 0.9896, 0.5, 0.0194], ["O", "1b", 0.9876, 0.5, 0.2237], ["O", "1b", 1.0034, 0.5, 0.5194], ["O", "1b", 1.0023, 0.5, 0.7237]], "relaxed_in": "r²SCAN+U (U = 1.4 eV on Ti and 1 eV on V)", "starting_structure": "a calculated one from the Alexandria database"}, "ground_state": {"method": "r²SCAN+U", "program": "dft", "energy_above_hull_meV_per_atom": 28, "band_gap_eV": 0.95, "magnetic_order": "ferromagnetic", "kind_of_order_is_decided_in_this_method": false}, "notes_on_the_results": {"notes": ["Both edges belong to the majority spin.", "The remaining notes are on the crystal's structure and ground state.", "Another structure of this formula, one from Alexandria in space group C2/m, lies 23 meV per atom below the crystal.", "The magnetic order is undecided, since the lowest states are too close to rank with confidence."]}, "run_times": {"this_property": ["HSE06 single point with band energies (24 atoms, 30 k-points, bands at 8 k-points, spin-polarised): 85 s on 16 vCPUs (AMD EPYC)."]}}